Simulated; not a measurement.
{"formula": "C19H16N2O4", "space_group": "P1", "property": "electric field gradients and quadrupole couplings", "method": {"name": "r²SCAN+rVV10", "program": "dft", "known_error": "In our tests on 74 crystals, 83 quadrupole couplings of various elements lay typically 10% from the measured ones, and within 25% four times in five, though small ones can be far off."}, "notes": ["The gradients are for atoms at rest. Vzz is the tensor's principal value of largest size. A coupling is the size of eQVzz/h, for the isotope's tabulated quadrupole moment Q (Stone, IAEA, INDC(NDS)-0833, 2021). A site's number counts its element's sites in the structure's order.", "Our tests had no ²H, and no ¹⁴N in a molecule. Where water or a CH₃, NH₃ or NH₄ group turns, a measured coupling is an average, and can be far smaller."], "caution": "The crystal's structure or ground state is in some doubt; see the notes after the results.", "structure": {"cell": {"a": 3.7, "b": 10.17, "c": 10.824, "alpha": 65.52, "beta": 85.98, "gamma": 89.56}, "sites": [["C", "1a", 0, 0, 0], ["C", "1a", 0.0036, 0.3244, 0.6657], ["C", "1a", 0.0542, 0.2379, 0.7993], ["C", "1a", 0.1753, 0.9342, 0.4216], ["C", "1a", 0.2201, 0.842, 0.5553], ["C", "1a", 0.3044, 0.5649, 0.0788], ["C", "1a", 0.3289, 0.6192, 0.8356], ["C", "1a", 0.3671, 0.4739, 0.2113], ["C", "1a", 0.3765, 0.7071, 0.5844], ["C", "1a", 0.3977, 0.5214, 0.974], ["C", "1a", 0.4223, 0.7731, 0.3427], ["C", "1a", 0.4388, 0.6033, 0.7215], ["C", "1a", 0.48, 0.6745, 0.4733], ["C", "1a", 0.5521, 0.3853, 0.0112], ["C", "1a", 0.6021, 0.3012, 0.1467], ["C", "1a", 0.7446, 0.1199, 0.6392], ["C", "1a", 0.7934, 0.0333, 0.7754], ["C", "1a", 0.8444, 0.2657, 0.5851], ["C", "1a", 0.9486, 0.0916, 0.858], ["H", "1a", 0.0575, 0.0397, 0.3964], ["H", "1a", 0.0881, 0.4371, 0.6192], ["H", "1a", 0.1341, 0.8753, 0.6356], ["H", "1a", 0.1793, 0.2814, 0.8622], ["H", "1a", 0.1907, -0.007, 0.1685], ["H", "1a", 0.1847, 0.6691, 0.0574], ["H", "1a", 0.1803, 0.7145, 0.8274], ["H", "1a", 0.2959, 0.505, 0.2941], ["H", "1a", 0.5024, 0.7519, 0.2544], ["H", "1a", 0.5891, 0.5087, 0.728], ["H", "1a", 0.6046, 0.5727, 0.4881], ["H", "1a", 0.6333, 0.3433, 0.9367], ["H", "1a", 0.6145, 0.0741, 0.5787], ["H", "1a", 0.6856, 0.3156, 0.3996], ["H", "1a", 0.721, 0.1956, 0.1761], ["H", "1a", 0.7431, 0.854, 0.9247], ["O", "1a", 0.1501, 0.064, 0.0674], ["O", "1a", 0.6878, 0.8935, 0.8267], ["O", "1a", 0.7947, 0.3581, 0.4574], ["O", "1a", 0.9077, 0.8694, 0.0533], ["N", "1a", 0.2724, 0.9011, 0.3165], ["N", "1a", 0.5123, 0.3433, 0.2466]], "relaxed_in": "r²SCAN+rVV10", "starting_structure": "a measured one from the Crystallography Open Database"}, "values": {"sites": {"C1": {"Vzz_1e21_V_per_m2": 3.47, "asymmetry": 0.8}, "C2": {"Vzz_1e21_V_per_m2": 1.4, "asymmetry": 0.61}, "C3": {"Vzz_1e21_V_per_m2": 3.43, "asymmetry": 0.17}, "C4": {"Vzz_1e21_V_per_m2": 2.85, "asymmetry": 0.72}, "C5": {"Vzz_1e21_V_per_m2": 2.81, "asymmetry": 0.09}, "C6": {"Vzz_1e21_V_per_m2": 3.08, "asymmetry": 0.11}, "C7": {"Vzz_1e21_V_per_m2": 3.34, "asymmetry": 0.41}, "C8": {"Vzz_1e21_V_per_m2": 3.18, "asymmetry": 0.69}, "C9": {"Vzz_1e21_V_per_m2": 3.63, "asymmetry": 0.19}, "C10": {"Vzz_1e21_V_per_m2": 3.5, "asymmetry": 0.25}, "C11": {"Vzz_1e21_V_per_m2": 3.29, "asymmetry": 0.73}, "C12": {"Vzz_1e21_V_per_m2": 2.69, "asymmetry": 0.55}, "C13": {"Vzz_1e21_V_per_m2": 2.9, "asymmetry": 0.11}, "C14": {"Vzz_1e21_V_per_m2": 2.76, "asymmetry": 0.1}, "C15": {"Vzz_1e21_V_per_m2": 3.03, "asymmetry": 0.67}, "C16": {"Vzz_1e21_V_per_m2": 0.67, "asymmetry": 0.55}, "C17": {"Vzz_1e21_V_per_m2": -3.55, "asymmetry": 0.32}, "C18": {"Vzz_1e21_V_per_m2": -3.73, "asymmetry": 0.35}, "C19": {"Vzz_1e21_V_per_m2": -0.67, "asymmetry": 0.29}, "H1": {"Vzz_1e21_V_per_m2": 2.8, "asymmetry": 0.08, "isotope": "2H", "quadrupole_coupling_size_MHz": 0.193, "highest_NQR_line_MHz": 0.149}, "H2": {"Vzz_1e21_V_per_m2": 2.95, "asymmetry": 0.08, "isotope": "2H", "quadrupole_coupling_size_MHz": 0.204, "highest_NQR_line_MHz": 0.157}, "H3": {"Vzz_1e21_V_per_m2": 2.83, "asymmetry": 0.07, "isotope": "2H", "quadrupole_coupling_size_MHz": 0.196, "highest_NQR_line_MHz": 0.15}, "H4": {"Vzz_1e21_V_per_m2": 2.9, "asymmetry": 0.03, "isotope": "2H", "quadrupole_coupling_size_MHz": 0.201, "highest_NQR_line_MHz": 0.152}, "H5": {"Vzz_1e21_V_per_m2": 1.39, "asymmetry": 0.17, "isotope": "2H", "quadrupole_coupling_size_MHz": 0.096, "highest_NQR_line_MHz": 0.076}, "H6": {"Vzz_1e21_V_per_m2": 2.74, "asymmetry": 0.07, "isotope": "2H", "quadrupole_coupling_size_MHz": 0.189, "highest_NQR_line_MHz": 0.145}, "H7": {"Vzz_1e21_V_per_m2": 2.76, "asymmetry": 0.09, "isotope": "2H", "quadrupole_coupling_size_MHz": 0.191, "highest_NQR_line_MHz": 0.148}, "H8": {"Vzz_1e21_V_per_m2": 2.81, "asymmetry": 0.08, "isotope": "2H", "quadrupole_coupling_size_MHz": 0.194, "highest_NQR_line_MHz": 0.149}, "H9": {"Vzz_1e21_V_per_m2": 2.75, "asymmetry": 0.08, "isotope": "2H", "quadrupole_coupling_size_MHz": 0.19, "highest_NQR_line_MHz": 0.147}, "H10": {"Vzz_1e21_V_per_m2": 2.77, "asymmetry": 0.08, "isotope": "2H", "quadrupole_coupling_size_MHz": 0.191, "highest_NQR_line_MHz": 0.147}, "H11": {"Vzz_1e21_V_per_m2": 2.77, "asymmetry": 0.07, "isotope": "2H", "quadrupole_coupling_size_MHz": 0.192, "highest_NQR_line_MHz": 0.147}, "H12": {"Vzz_1e21_V_per_m2": 2.87, "asymmetry": 0.06, "isotope": "2H", "quadrupole_coupling_size_MHz": 0.198, "highest_NQR_line_MHz": 0.152}, "H13": {"Vzz_1e21_V_per_m2": 2.91, "asymmetry": 0.1, "isotope": "2H", "quadrupole_coupling_size_MHz": 0.201, "highest_NQR_line_MHz": 0.156}, "H14": {"Vzz_1e21_V_per_m2": 2.63, "asymmetry": 0.15, "isotope": "2H", "quadrupole_coupling_size_MHz": 0.182, "highest_NQR_line_MHz": 0.143}, "H15": {"Vzz_1e21_V_per_m2": 2.81, "asymmetry": 0.07, "isotope": "2H", "quadrupole_coupling_size_MHz": 0.194, "highest_NQR_line_MHz": 0.149}, "H16": {"Vzz_1e21_V_per_m2": 2.59, "asymmetry": 0.2, "isotope": "2H", "quadrupole_coupling_size_MHz": 0.179, "highest_NQR_line_MHz": 0.143}, "O1": {"Vzz_1e21_V_per_m2": 12.3, "asymmetry": 0.05, "isotope": "17O", "quadrupole_coupling_size_MHz": 7.64, "highest_NQR_line_MHz": 2.29}, "O2": {"Vzz_1e21_V_per_m2": 13.6, "asymmetry": 0.57, "isotope": "17O", "quadrupole_coupling_size_MHz": 8.43, "highest_NQR_line_MHz": 2.39}, "O3": {"Vzz_1e21_V_per_m2": 14.4, "asymmetry": 0.48, "isotope": "17O", "quadrupole_coupling_size_MHz": 8.94, "highest_NQR_line_MHz": 2.57}, "O4": {"Vzz_1e21_V_per_m2": -12.4, "asymmetry": 0.52, "isotope": "17O", "quadrupole_coupling_size_MHz": 7.69, "highest_NQR_line_MHz": 2.2}, "N1": {"Vzz_1e21_V_per_m2": -7.65, "asymmetry": 0.17, "Vzz_axis": "at 58° to its shortest bond (to C)", "isotope": "14N", "quadrupole_coupling_size_MHz": 3.78, "highest_NQR_line_MHz": 3.0}, "N2": {"Vzz_1e21_V_per_m2": -8.31, "asymmetry": 0.25, "Vzz_axis": "at 59° to its shortest bond (to C)", "isotope": "14N", "quadrupole_coupling_size_MHz": 4.11, "highest_NQR_line_MHz": 3.34}}}, "ground_state": {"method": "r²SCAN+rVV10", "program": "dft", "energy_above_hull_meV_per_atom": 199, "magnetic_order": "none"}, "notes_on_the_results": {"notes": ["By Löwdin's projections, N1's p orbital along the axis of Vzz holds 1.53 electrons, and the two across it 1.18 each on average; N2's p orbital along the axis of Vzz holds 1.57 electrons, and the two across it 1.17 each on average. These counts move charge from anions to cations, so they compare only between sites with like neighbours, and to about 0.03 electron. In our tests such counts followed large changes of a gradient, but not always those of about 10%.", "The remaining notes are on the crystal's structure and ground state.", "In our tests on crystals of molecules, so narrow a gap in r²SCAN+rVV10 was typically 25 to 40% narrower than HSE06's, which may itself be too narrow."]}, "run_times": {"this_property": ["r²SCAN+rVV10 single point with electric field gradients (41 atoms, 120 k-points): 25 s on 16 vCPUs (AMD EPYC).", "r²SCAN+rVV10 single point (41 atoms, 120 k-points): 36 s on 16 vCPUs (AMD EPYC).", "Together these used 16 vCPU-minutes."]}}